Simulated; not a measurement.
{"formula": "HgBeTe2", "space_group": "Pna2_1", "property": "band gap", "method": {"name": "HSE06, without phonons or spin–orbit coupling, but for the values that name the coupling", "program": "dft", "known_error": "In our tests on 150 semiconductors to which it gave 1 to 4 eV, HSE06 missed the measured gap by 0.3 eV on average, and was up to about 1 eV too narrow in ionic ones."}, "notes": ["The change that spin–orbit coupling makes to the gap is from HSE06 made self-consistent with it.", "In our tests on 16 gaps under 4 eV, HSE06 with the coupling was 0.2 eV narrower than measured on average, and it can be 1 eV narrower in an ionic crystal."], "structure": {"cell": {"a": 7.326, "b": 8.576, "c": 7.052}, "sites": [["Hg", "4a", 0.0863, 0.1244, 0], ["Be", "4a", 0.0735, 0.6259, 0.0058], ["Te", "4a", 0.0599, 0.6013, 0.6588], ["Te", "4a", 0.1067, 0.1481, 0.6034]], "relaxed_in": "r²SCAN+rVV10", "starting_structure": "a calculated one from the Alexandria database"}, "values": {"band_gap_eV": 1.89, "gap_type": "direct", "valence_top_at": "Γ", "conduction_bottom_at": "Γ", "least_direct_gap_eV": 1.89, "band_gap_with_spin_orbit_eV": 1.56, "least_direct_gap_with_spin_orbit_eV": 1.56}, "ground_state": {"method": "r²SCAN+rVV10", "program": "dft", "energy_above_hull_meV_per_atom": 14, "band_gap_eV": 1.44, "band_gap_with_spin_orbit_eV": 1.16, "magnetic_order": "none"}, "run_times": {"this_property": ["HSE06 single point with band energies (16 atoms, 36 k-points, bands at 4 k-points): 89 s on 16 vCPUs (AMD EPYC).", "HSE06 single point (16 atoms, 8 k-points): 45 s on 16 vCPUs (AMD EPYC).", "HSE06+SOC single point (16 atoms, 8 k-points): 1.7 min on 16 vCPUs (AMD EPYC).", "Together these used 63 vCPU-minutes."]}}